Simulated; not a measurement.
{"series": "Responses to fields and strains: Fluorite oxides with 2 Sc on cation sites, 1 anion vacancy and 1 uncompensated anion vacancy, in a cell of 32 formula units, stress-free", "what_changes": "the host", "about": "These values are gathered from the members' own records, and the series may have further members that aren't given here. A pair of members is compared in the methods that have both. The methods disagree on it if two put it in opposite orders, each by more than any stated margin, and it's otherwise too close to tell if one is within that margin. Signs are counted likewise. A percentage is null where the mean size is within the margin. Agreement between methods doesn't show that they're right.", "quantities": [{"quantity": "the polar phase's mean static permittivity", "methods_and_checks": ["DFT, for one domain at 0 K, from structures that the learned potential PET-MAD proposed. Each functional has its own relaxations. Against measurements, the static permittivity of stress-free cells in r²SCAN+rVV10 had errors of −31 to +145% (8 values) in HfO2 and its alloys and −11 to +27% (6 values) in ZrO2 and its alloys."], "members": [{"member": "Hf0.5Zr0.5O2", "r²SCAN+rVV10": 22.9, "r²SCAN": 23.5, "PBEsol": 24.2, "LDA": 22.9, "HSE06": 22.6}, {"member": "HfO2", "r²SCAN+rVV10": 20.9, "r²SCAN": 21.5, "PBEsol": 22.3, "LDA": 21.2, "HSE06": 20.7}, {"member": "ZrO2", "r²SCAN+rVV10": 25.2, "r²SCAN": 26.0, "PBEsol": 26.6, "LDA": 25.1, "HSE06": 24.9}], "agreement": {"margin": 0.2, "all methods": {"on_each_member's_sign": {"agree": 3, "disagree": 0}, "on_each_pair's_order": {"agree": 3, "disagree": 0}}, "r²SCAN against r²SCAN+rVV10": {"on_each_member's_sign": {"agree": 3, "disagree": 0}, "on_each_pair's_order": {"agree": 3, "disagree": 0}, "mean_difference": 0.667, "mean_absolute_difference_as_percent_of_the_mean_size": 2.9, "mean_absolute_difference_in_changes_between_members_as_percent_of_their_mean_size": 4.7}, "PBEsol against r²SCAN+rVV10": {"on_each_member's_sign": {"agree": 3, "disagree": 0}, "on_each_pair's_order": {"agree": 3, "disagree": 0}, "mean_difference": 1.37, "mean_absolute_difference_as_percent_of_the_mean_size": 5.9, "mean_absolute_difference_in_changes_between_members_as_percent_of_their_mean_size": 2.3}, "LDA against r²SCAN+rVV10": {"on_each_member's_sign": {"agree": 3, "disagree": 0}, "on_each_pair's_order": {"agree": 3, "disagree": 0}, "mean_difference": 0.0667, "mean_absolute_difference_as_percent_of_the_mean_size": 0.6, "mean_absolute_difference_in_changes_between_members_as_percent_of_their_mean_size": 9.3}, "HSE06 against r²SCAN+rVV10": {"on_each_member's_sign": {"agree": 3, "disagree": 0}, "on_each_pair's_order": {"agree": 3, "disagree": 0}, "mean_difference": -0.267, "mean_absolute_difference_as_percent_of_the_mean_size": 1.2, "mean_absolute_difference_in_changes_between_members_as_percent_of_their_mean_size": 2.3}}}, {"quantity": "the polar phase's e33, in C/m²", "methods_and_checks": ["DFT, for one domain at 0 K, from structures that the learned potential PET-MAD proposed. Each functional has its own relaxations. Signs are for an axis along the polarisation, as counted from the fluorite structure. This quantity wasn't checked against measurements in HfO2 or ZrO2."], "members": [{"member": "Hf0.5Zr0.5O2", "r²SCAN+rVV10": -1.51, "r²SCAN": -1.35, "PBEsol": -1.45, "LDA": -1.64, "HSE06": -1.3}, {"member": "HfO2", "r²SCAN+rVV10": -1.35, "r²SCAN": -1.22, "PBEsol": -1.29, "LDA": -1.44, "HSE06": -1.22}, {"member": "ZrO2", "r²SCAN+rVV10": -1.6, "r²SCAN": -1.4, "PBEsol": -1.52, "LDA": -1.78, "HSE06": -1.29}], "agreement": {"margin": 0.015, "all methods": {"on_each_member's_sign": {"agree": 3, "disagree": 0}, "on_each_pair's_order": {"agree": 2, "disagree": 0, "too_close_to_tell": 1}}, "r²SCAN against r²SCAN+rVV10": {"on_each_member's_sign": {"agree": 3, "disagree": 0}, "on_each_pair's_order": {"agree": 3, "disagree": 0}, "mean_difference": 0.163, "mean_absolute_difference_as_percent_of_the_mean_size": 11.0, "mean_absolute_difference_in_changes_between_members_as_percent_of_their_mean_size": 28.0}, "PBEsol against r²SCAN+rVV10": {"on_each_member's_sign": {"agree": 3, "disagree": 0}, "on_each_pair's_order": {"agree": 3, "disagree": 0}, "mean_difference": 0.0667, "mean_absolute_difference_as_percent_of_the_mean_size": 4.5, "mean_absolute_difference_in_changes_between_members_as_percent_of_their_mean_size": 8.0}, "LDA against r²SCAN+rVV10": {"on_each_member's_sign": {"agree": 3, "disagree": 0}, "on_each_pair's_order": {"agree": 3, "disagree": 0}, "mean_difference": -0.133, "mean_absolute_difference_as_percent_of_the_mean_size": 9.0, "mean_absolute_difference_in_changes_between_members_as_percent_of_their_mean_size": 36.0}, "HSE06 against r²SCAN+rVV10": {"on_each_member's_sign": {"agree": 3, "disagree": 0}, "on_each_pair's_order": {"agree": 2, "disagree": 0, "too_close_to_tell": 1}, "mean_difference": 0.217, "mean_absolute_difference_as_percent_of_the_mean_size": 14.6, "mean_absolute_difference_in_changes_between_members_as_percent_of_their_mean_size": 72.0}}}, {"quantity": "the polar phase's d33 with its plane clamped, in pm/V", "methods_and_checks": ["DFT, for one domain at 0 K, from structures that the learned potential PET-MAD proposed. Each functional has its own relaxations. Signs are for an axis along the polarisation, as counted from the fluorite structure. This quantity wasn't checked against measurements in HfO2 or ZrO2."], "members": [{"member": "Hf0.5Zr0.5O2", "r²SCAN+rVV10": -3.99, "r²SCAN": -3.56, "PBEsol": -3.99, "LDA": -4.4, "HSE06": -3.32}, {"member": "HfO2", "r²SCAN+rVV10": -3.41, "r²SCAN": -3.08, "PBEsol": -3.44, "LDA": -3.69, "HSE06": -3.02}, {"member": "ZrO2", "r²SCAN+rVV10": -4.35, "r²SCAN": -3.76, "PBEsol": -4.29, "LDA": -4.85, "HSE06": -3.31}], "agreement": {"margin": 0.05, "all methods": {"on_each_member's_sign": {"agree": 3, "disagree": 0}, "on_each_pair's_order": {"agree": 2, "disagree": 0, "too_close_to_tell": 1}}, "r²SCAN against r²SCAN+rVV10": {"on_each_member's_sign": {"agree": 3, "disagree": 0}, "on_each_pair's_order": {"agree": 3, "disagree": 0}, "mean_difference": 0.45, "mean_absolute_difference_as_percent_of_the_mean_size": 11.5, "mean_absolute_difference_in_changes_between_members_as_percent_of_their_mean_size": 27.7}, "PBEsol against r²SCAN+rVV10": {"on_each_member's_sign": {"agree": 3, "disagree": 0}, "on_each_pair's_order": {"agree": 3, "disagree": 0}, "mean_difference": 0.01, "mean_absolute_difference_as_percent_of_the_mean_size": 0.8, "mean_absolute_difference_in_changes_between_members_as_percent_of_their_mean_size": 9.6}, "LDA against r²SCAN+rVV10": {"on_each_member's_sign": {"agree": 3, "disagree": 0}, "on_each_pair's_order": {"agree": 3, "disagree": 0}, "mean_difference": -0.397, "mean_absolute_difference_as_percent_of_the_mean_size": 10.1, "mean_absolute_difference_in_changes_between_members_as_percent_of_their_mean_size": 23.4}, "HSE06 against r²SCAN+rVV10": {"on_each_member's_sign": {"agree": 3, "disagree": 0}, "on_each_pair's_order": {"agree": 2, "disagree": 0, "too_close_to_tell": 1}, "mean_difference": 0.7, "mean_absolute_difference_as_percent_of_the_mean_size": 17.9, "mean_absolute_difference_in_changes_between_members_as_percent_of_their_mean_size": 69.1}}}, {"quantity": "the tetragonal phase's mean static permittivity", "methods_and_checks": ["DFT, for one domain at 0 K, from structures that the learned potential PET-MAD proposed. Each functional has its own relaxations. Against measurements, the static permittivity of stress-free cells in r²SCAN+rVV10 had errors of −31 to +145% (8 values) in HfO2 and its alloys and −11 to +27% (6 values) in ZrO2 and its alloys."], "members": [{"member": "Hf0.5Zr0.5O2", "note": "In r²SCAN, PBEsol and HSE06 the tetragonal cell has distorted with the cell's own period, and only 67 to 71% of the Hf and Zr that could have eight bonds keep them. That can halve its permittivity. The other methods are in a less distorted form. The tetragonal phase's ions don't respond linearly to fields of ±1 MV/cm in r²SCAN+rVV10, so its linear values may hold only for much smaller ones.", "r²SCAN+rVV10": 43.4, "r²SCAN": 45.2, "PBEsol": 44.3, "LDA": 47.9, "HSE06": 38.4}, {"member": "HfO2", "note": "In every method the tetragonal cell has distorted with the cell's own period, and only 31 to 53% of the Hf and Zr that could have eight bonds keep them. That can halve its permittivity.", "r²SCAN+rVV10": 30.1, "r²SCAN": 29.2, "PBEsol": 30.2, "LDA": 31.5, "HSE06": 28.2}, {"member": "ZrO2", "r²SCAN+rVV10": 42.7, "r²SCAN": 48.6, "PBEsol": 46.5, "LDA": 37.9, "HSE06": 45.9}], "agreement": {"margin": 0.4, "all methods": {"on_each_member's_sign": {"agree": 3, "disagree": 0}, "on_each_pair's_order": {"agree": 2, "disagree": 1}}, "r²SCAN against r²SCAN+rVV10": {"on_each_member's_sign": {"agree": 3, "disagree": 0}, "on_each_pair's_order": {"agree": 2, "disagree": 1}, "mean_difference": 2.27, "mean_absolute_difference_as_percent_of_the_mean_size": 7.4, "mean_absolute_difference_in_changes_between_members_as_percent_of_their_mean_size": 51.1}, "PBEsol against r²SCAN+rVV10": {"on_each_member's_sign": {"agree": 3, "disagree": 0}, "on_each_pair's_order": {"agree": 2, "disagree": 1}, "mean_difference": 1.6, "mean_absolute_difference_as_percent_of_the_mean_size": 4.1, "mean_absolute_difference_in_changes_between_members_as_percent_of_their_mean_size": 27.8}, "LDA against r²SCAN+rVV10": {"on_each_member's_sign": {"agree": 3, "disagree": 0}, "on_each_pair's_order": {"agree": 3, "disagree": 0}, "mean_difference": 0.367, "mean_absolute_difference_as_percent_of_the_mean_size": 9.2, "mean_absolute_difference_in_changes_between_members_as_percent_of_their_mean_size": 69.9}, "HSE06 against r²SCAN+rVV10": {"on_each_member's_sign": {"agree": 3, "disagree": 0}, "on_each_pair's_order": {"agree": 2, "disagree": 1}, "mean_difference": -1.23, "mean_absolute_difference_as_percent_of_the_mean_size": 8.7, "mean_absolute_difference_in_changes_between_members_as_percent_of_their_mean_size": 61.7}}}, {"quantity": "the monoclinic phase's mean static permittivity", "methods_and_checks": ["DFT, for one domain at 0 K, from structures that the learned potential PET-MAD proposed. Each functional has its own relaxations. Against measurements, the static permittivity of stress-free cells in r²SCAN+rVV10 had errors of −31 to +145% (8 values) in HfO2 and its alloys and −11 to +27% (6 values) in ZrO2 and its alloys."], "members": [{"member": "Hf0.5Zr0.5O2", "r²SCAN+rVV10": 18.3, "r²SCAN": 18.6, "PBEsol": 19.3, "LDA": 18.3, "HSE06": 17.9}, {"member": "HfO2", "r²SCAN+rVV10": 17.2, "r²SCAN": 17.6, "PBEsol": 18.2, "LDA": 17.5, "HSE06": 16.9}, {"member": "ZrO2", "r²SCAN+rVV10": 19.4, "r²SCAN": 19.8, "PBEsol": 20.3, "LDA": 19.2, "HSE06": 18.9}], "agreement": {"margin": 0.2, "all methods": {"on_each_member's_sign": {"agree": 3, "disagree": 0}, "on_each_pair's_order": {"agree": 3, "disagree": 0}}, "r²SCAN against r²SCAN+rVV10": {"on_each_member's_sign": {"agree": 3, "disagree": 0}, "on_each_pair's_order": {"agree": 3, "disagree": 0}, "mean_difference": 0.367, "mean_absolute_difference_as_percent_of_the_mean_size": 2.0, "mean_absolute_difference_in_changes_between_members_as_percent_of_their_mean_size": 4.5}, "PBEsol against r²SCAN+rVV10": {"on_each_member's_sign": {"agree": 3, "disagree": 0}, "on_each_pair's_order": {"agree": 3, "disagree": 0}, "mean_difference": 0.967, "mean_absolute_difference_as_percent_of_the_mean_size": 5.3, "mean_absolute_difference_in_changes_between_members_as_percent_of_their_mean_size": 4.5}, "LDA against r²SCAN+rVV10": {"on_each_member's_sign": {"agree": 3, "disagree": 0}, "on_each_pair's_order": {"agree": 3, "disagree": 0}, "mean_difference": 0.0333, "mean_absolute_difference_as_percent_of_the_mean_size": 0.9, "mean_absolute_difference_in_changes_between_members_as_percent_of_their_mean_size": 22.7}, "HSE06 against r²SCAN+rVV10": {"on_each_member's_sign": {"agree": 3, "disagree": 0}, "on_each_pair's_order": {"agree": 3, "disagree": 0}, "mean_difference": -0.4, "mean_absolute_difference_as_percent_of_the_mean_size": 2.2, "mean_absolute_difference_in_changes_between_members_as_percent_of_their_mean_size": 9.1}}}]}